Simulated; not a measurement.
{"formula": "AgIn3Sn", "space_group": "Fmmm", "property": "plasma frequency and Fermi velocity", "method": {"name": "r²SCAN", "program": "The DFT code and BoltzTraP2 26.3.1", "known_error": "In our tests on 28 metals, its plasma frequencies missed the measured ones by 13% in the median and were mostly too high, most of all in the magnets Fe and FeSn, at 1.7 and 2.6 times the measured."}, "notes": ["BoltzTraP2 interpolated the bands from 6906 irreducible k-points. The sums over the Fermi surface are at 300 K, without spin–orbit coupling. The plasma frequency is Drude's, unscreened. All electrons are taken to have one mean free path λ, which isn't calculated. Correlations that make electrons heavier are left out.", "The remaining notes are on the crystal's structure and ground state.", "r²SCAN puts grey tin, the reference for Sn, about 0.1 eV per atom too far below white tin, the metal (against the real difference in Mehl et al., arXiv:2010.07168). So a metal's formation energy can be about 0.1 eV too high for each Sn atom, as our fit to measured intermetallics also finds, with a wide scatter. That changes its energy above the hull only where elemental Sn is a competing phase."], "values": {"plasma_frequency_eV": 6.41, "rms_fermi_velocity_1e5_m_per_s": 10.1, "resistivity_times_mean_free_path_1e-16_ohm_m2": 12.8, "lowest_plasma_frequency_eV": 5.13, "highest_plasma_frequency_eV": 7.8, "resistivity_times_mean_free_path_along_best_axis_1e-16_ohm_m2": 9.1, "resistivity_times_mean_free_path_along_worst_axis_1e-16_ohm_m2": 18.6}, "structure": {"cell": {"a": 6.327, "b": 9.389, "c": 17.12}, "sites": [["Ag", "8f", 0.25, 0.25, 0.25], ["In", "8i", 0, 0, 0.2205], ["In", "16m", 0, 0.2392, 0.4005], ["Sn", "8g", 0.2416, 0, 0]], "relaxed_in": "r²SCAN", "starting_structure": "a calculated one from the Alexandria database"}, "ground_state": {"method": "r²SCAN", "program": "dft", "energy_above_hull_meV_per_atom": 120, "magnetic_order": "none"}, "notes_on_the_results": {"notes": ["The plasma frequency is 7.80 eV along a, 6.01 along b and 5.13 along c, with a root mean square of 6.41. On their own k-mesh, these sums have 0.39 states per eV and atom at the Fermi level.", "The resistivity times λ is 9.10 × 10⁻¹⁶ Ω m² along a, 14.0 along b and 18.6 along c, with a harmonic mean of 12.8."]}, "run_times": {"this_property": ["r²SCAN single point with band energies, 15 runs (10 atoms, 189 k-points): from 8 s (bands at 66 k-points) to 60 s (bands at 1,727 k-points) on 16 vCPUs, summing to 7.2 min.", "BoltzTraP2, band interpolation and Boltzmann transport, 5 runs (10 atoms, 7 bands): from 11 s (66 irreducible k-points) to 80 s (2,574 irreducible k-points) on 4 vCPUs, summing to 2.7 min.", "BoltzTraP2, band interpolation and Boltzmann transport (10 atoms, 7 bands, 6,906 irreducible k-points): 2.7 min on 32 vCPUs (Intel Xeon).", "Together these used 3.5 vCPU-hours."]}}